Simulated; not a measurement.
{"formula": "Ca3CuAg2", "space_group": "Pnma", "property": "plasma frequency and Fermi velocity", "method": {"name": "r²SCAN", "program": "The DFT code and BoltzTraP2 26.3.1", "known_error": "In our tests on 28 metals, its plasma frequencies missed the measured ones by 13% in the median and were mostly too high, most of all in the magnets Fe and FeSn, at 1.7 and 2.6 times the measured."}, "notes": ["BoltzTraP2 interpolated the bands from 2976 irreducible k-points. The sums over the Fermi surface are at 300 K, without spin–orbit coupling. The plasma frequency is Drude's, unscreened. All electrons are taken to have one mean free path λ, which isn't calculated. Correlations that make electrons heavier are left out."], "values": {"plasma_frequency_eV": 2.54, "rms_fermi_velocity_1e5_m_per_s": 4.19, "resistivity_times_mean_free_path_1e-16_ohm_m2": 34.9, "lowest_plasma_frequency_eV": 1.76, "highest_plasma_frequency_eV": 3.55, "resistivity_times_mean_free_path_along_best_axis_1e-16_ohm_m2": 19.6, "resistivity_times_mean_free_path_along_worst_axis_1e-16_ohm_m2": 62.4}, "structure": {"cell": {"a": 12.038, "b": 4.377, "c": 11.881}, "sites": [["Ca", "4c", 0.0496, 0.25, 0.127], ["Ca", "4c", 0.2192, 0.25, 0.8007], ["Ca", "4c", 0.3816, 0.25, 0.0589], ["Cu", "4c", 0.1243, 0.25, 0.3739], ["Ag", "4c", 0.3027, 0.25, 0.4996], ["Ag", "4c", 0.4802, 0.25, 0.8141]], "relaxed_in": "r²SCAN", "starting_structure": "a calculated one from the Alexandria database"}, "ground_state": {"method": "r²SCAN", "program": "dft", "energy_above_hull_meV_per_atom": 17, "magnetic_order": "none"}, "notes_on_the_results": {"notes": ["The plasma frequency is 3.55 eV along b, 1.89 along a and 1.76 along c, with a root mean square of 2.54. On their own k-mesh, these sums have 0.37 states per eV and atom at the Fermi level.", "The resistivity times λ is 19.6 × 10⁻¹⁶ Ω m² along b, 53.3 along a and 62.4 along c, with a harmonic mean of 34.9."]}, "run_times": {"this_property": ["r²SCAN single point with band energies, 17 runs (24 atoms, 84 k-points): from 33 s (bands at 32 k-points) to 3.5 min (bands at 496 k-points) on 16 vCPUs (Intel Xeon), summing to 37 min.", "BoltzTraP2, band interpolation and Boltzmann transport, 6 runs (24 atoms, 13 bands): from 3 s (175 irreducible k-points) to 94 s (2,976 irreducible k-points) on 4 vCPUs (Intel Xeon), summing to 2.1 min.", "Together these used 10 vCPU-hours."]}}